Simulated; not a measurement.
{"formula": "Tl2UV2S6", "space_group": "C2/m", "property": "a calculation that gave no result", "of": {"calculation": "a fit to the energies of spin orders", "settings": {"transition": "Curie"}}, "method": {"name": "a fit to the energies of spin orders, for the crystal as relaxed in r²SCAN", "program": "The DFT code for the ground state"}, "notes": ["The remaining notes are on the crystal's structure and ground state.", "A partly filled 5f shell has several states in r²SCAN, and a calculation can end in one that is up to 0.1 eV per atom above the lowest, with another gap and another ranking of the magnetic orders.", "The ground state's moments on uranium are the spins alone, without the orbital moments that spin–orbit coupling brings. The real moments on uranium, and their order, may be quite different, or they may vanish.", "r²SCAN puts the filled 5f levels of uranium too high and the empty ones too low, so the real gap may be much wider than r²SCAN's.", "r²SCAN can choose the wrong magnetic order, or give one to a crystal that really has none."], "caution": "Some of these results are doubtful; see the notes after them.", "structure": {"cell": {"a": 6.388, "b": 10.826, "c": 7.868, "beta": 104.22}, "sites": [["Tl", "4g", 0, 0.1684, 0], ["U", "2c", 0, 0, 0.5], ["V", "4h", 0, 0.3437, 0.5], ["S", "4i", 0.2934, 0, 0.307], ["S", "8j", 0.2301, 0.1781, 0.6805]], "relaxed_in": "r²SCAN", "starting_structure": "a calculated one from the Alexandria database"}, "ground_state": {"method": "r²SCAN", "program": "dft", "energy_above_hull_meV_per_atom": 0, "magnetic_order": "ferromagnetic", "kind_of_order_is_decided_in_this_method": false}, "notes_on_the_results": {"notes": ["Those differ slightly, which adds to the error of any difference between the runs, and can by itself fail a check.", "The calculation in r²SCAN gave no ordering temperature. The couplings were to be fitted to the energies of collinear orders. 16 runs were made, in cells of up to 22 atoms, of which 4 are left out, for moments that changed their sizes or directions. The k-meshes have 36 to 81 points. That leaves too few to fix the couplings, so there are no values. Spins that turn over or change size with their order don't follow a Heisenberg model.", "The remaining notes are on the crystal's structure and ground state.", "The magnetic order is undecided, since the lowest states are too close to rank with confidence.", "The gap depends on the order: in r²SCAN and on the same k-points, another state, with opposed spins and no net moment, has a gap that is 0.08 eV wider."]}, "run_times": {"this_calculation": ["r²SCAN single point, 11 runs (22 atoms, spin-polarised): from 14 s to 51 s (both of those: 36 k-points) on 16 vCPUs, summing to 5.5 min.", "r²SCAN single point, 3 runs (11 atoms, 81 k-points, spin-polarised): 46 to 78 s each on 4 vCPUs (Intel Xeon), summing to 2.9 min.", "r²SCAN single point, 2 runs (22 atoms, spin-polarised): 39 s (36 k-points) and 40 s (40 k-points) on 16 vCPUs (Intel Xeon).", "Together these used 2.0 vCPU-hours."]}}